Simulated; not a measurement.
{"formula": "Ba3Cu4Si2", "space_group": "C2/m", "property": "electric field gradients and quadrupole couplings", "method": {"name": "r²SCAN", "program": "dft", "known_error": "In our tests on 74 crystals, 83 quadrupole couplings of various elements lay typically 10% from the measured ones, and within 25% four times in five, though small ones can be far off."}, "notes": ["The gradients are for atoms at rest. Vzz is the tensor's principal value of largest size. A coupling is the size of eQVzz/h, for the isotope's tabulated quadrupole moment Q (Stone, IAEA, INDC(NDS)-0833, 2021). A site's number counts its element's sites in the structure's order."], "caution": "Some of these results are doubtful; see the notes after them.", "values": {"sites": {"Ba1": {"Vzz_1e21_V_per_m2": -17.5, "asymmetry": 0.09, "isotope": "137Ba", "quadrupole_coupling_size_MHz": 99.6, "highest_NQR_line_MHz": 49.9}, "Ba2": {"Vzz_1e21_V_per_m2": 1.04, "asymmetry": 0.51, "isotope": "137Ba", "quadrupole_coupling_size_MHz": 5.95, "highest_NQR_line_MHz": 3.1}, "Cu1": {"Vzz_1e21_V_per_m2": 6.49, "asymmetry": 0.38, "Vzz_axis": "at 89° to its shortest bond (to Si)", "isotope": "63Cu", "quadrupole_coupling_size_MHz": 34.5, "highest_NQR_line_MHz": 17.7}, "Cu2": {"Vzz_1e21_V_per_m2": 7.02, "asymmetry": 0.03, "Vzz_axis": "at 83° to its shortest bond (to Si)", "isotope": "63Cu", "quadrupole_coupling_size_MHz": 37.4, "highest_NQR_line_MHz": 18.7}, "Si": {"Vzz_1e21_V_per_m2": 0.88, "asymmetry": 0.23}}}, "structure": {"cell": {"a": 11.543, "b": 4.227, "c": 9.061, "beta": 99.73}, "sites": [["Ba", "2a", 0, 0, 0], ["Ba", "4i", 0.3888, 0, 0.612], ["Cu", "4i", 0.1277, 0, 0.6981], ["Cu", "4i", 0.2644, 0, 0.9374], ["Si", "4i", 0.3065, 0, 0.2083]], "relaxed_in": "r²SCAN", "starting_structure": "a calculated one from the Alexandria database"}, "ground_state": {"method": "r²SCAN", "program": "dft", "energy_above_hull_meV_per_atom": 47, "magnetic_order": "none"}, "notes_on_the_results": {"notes": ["By Löwdin's projections, Cu1's d orbitals hold 9.74 electrons, and dxy + dx²−y² − (dxz + dyz)/2 − dz² is −0.04, with z along the axis of Vzz; Cu2's d orbitals hold 9.74 electrons, and dxy + dx²−y² − (dxz + dyz)/2 − dz² is −0.04, with z along the axis of Vzz. These counts move charge from anions to cations, so they compare only between sites with like neighbours, and to about 0.03 electron. A positive imbalance makes Vzz more positive, but uneven p orbitals, which aren't counted, often outweigh it.", "At Ba1, Ba2 and Si, a coarser mesh of k-points may change the gradient by up to a quarter, or by 0.04 × 10²¹ V/m² where it is small."]}, "run_times": {"this_property": ["r²SCAN single point with electric field gradients, 2 runs (9 atoms): 22 s (960 k-points) and 41 s (1,920 k-points) on 16 vCPUs (AMD EPYC).", "r²SCAN single point (9 atoms, 450 k-points): 20 s on 16 vCPUs (AMD EPYC).", "Together these used 22 vCPU-minutes."]}}